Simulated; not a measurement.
{"formula": "Ti5Mo4In", "space_group": "P4/mmm", "property": "optical response and colour of a metal", "method": {"name": "r²SCAN", "program": "dft", "known_error": "In our tests on 21 metals, its reflectance near 633 nm missed the measured one by 4 percentage points in the median, but by 19 to 28 in copper, TiN and AuAl₂, and in an earlier test by 38 in VN."}, "notes": ["The spectrum is that of independent particles, without local fields or spin–orbit coupling. The free electrons' damping isn't calculated, but taken as 0.1 eV. The transitions between bands are smeared by 0.1 eV, and their lifetimes, which would smooth peaks and dips, are left out.", "A reflectance is a flat surface's at normal incidence, and the colour is that of its mirror reflection in daylight. They and ε are means over polarisations. The film is free-standing and has that mean ε, and the sunlight is AM1.5G. The sphere is far smaller than the wavelength, and a value for a range is a mean over photon energy.", "The lowest plasmon is taken as the first energy at which ε₁ rises through zero with an ε₂ under 2, or under 5 if that zero is sharp. The strongest peak of energy loss can lie far higher. Over 8 eV ε₁ often grazes zero, so the plasmon can be many eV wide, and another zero could have counted. Its energy hasn't been tested against measurement."], "structure": {"cell": {"a": 3.223, "c": 15.822}, "sites": [["Ti", "1a", 0, 0, 0], ["Ti", "2g", 0, 0, 0.1954], ["Ti", "2g", 0, 0, 0.3802], ["Mo", "2h", 0.5, 0.5, 0.0961], ["Mo", "2h", 0.5, 0.5, 0.2946], ["In", "1d", 0.5, 0.5, 0.5]], "relaxed_in": "r²SCAN", "starting_structure": "a calculated one from the Alexandria database"}, "values": {"unscreened_plasma_energy_of_free_electrons_eV": 5.11, "least_unscreened_plasma_energy_over_polarisations_eV": 2.7, "polarisation_of_plasmon_and_onset": "across c", "lowest_plasmon_eV": 11.1, "interband_onset_eV": null, "reflectance_percent": {"450 nm": 52, "550 nm": 51, "633 nm": 54, "650 nm": 55}, "permittivity_at_633_nm": {"ε1": -0.77, "ε2": 19}, "interband_ε2": {"0.5 eV": 79, "0.75 eV": 60, "1 eV": 42, "1.25 eV": 27, "1.5 eV": 24, "2 eV": 19, "3 eV": 19, "5 eV": 13}, "plasmonic_quality_−ε1/ε2_at_633_nm": 0.04, "colour_CIELAB": {"L*": 77, "a*": 1, "b*": 0, "C*": 1}, "sunlight_absorbed_by_an_opaque_piece_percent": 37, "daylight_through_a_10_nm_film_percent": 23, "width_of_hyperbolic_range_eV": 0.0, "absorption_of_a_small_sphere_in_water_um2_per_um3": {"400 to 700 nm": 12, "700 to 1350 nm": 4.9}, "mean_interband_ε2_from_800_to_2500_nm": 44}, "ground_state": {"method": "r²SCAN", "program": "dft", "energy_above_hull_meV_per_atom": 79, "magnetic_order": "none"}, "notes_on_the_results": {"notes": ["The free electrons' plasma energy is 5.11 eV (6.0 across c and 2.7 along c). The plasmon is given for light polarised across c, where the crystal conducts best. That polarisation's ε₁ first rises through zero at 1.98 eV, but with an ε₂ of 21 that is too damped to count as a plasmon. The lowest zero that is sharp, or has little loss, is the plasmon at 11.10 eV.", "Up to 8 eV, the mean ε₂ of the transitions between bands has a local peak of 25 at 3.7 eV. For light polarised across c, the ε₂ of the transitions between bands is already over 1 at 0.3 eV, the lowest energy that is looked at, so no onset is given. A clear window, in which it stays under 1 just above the plasmon, is looked for only where the plasmon lies under 5 eV.", "At 633 nm, depending on the polarisation, it reflects 55% across c and 52% along c, a contrast of 3 points.", "The absorption of a small sphere of it in water has no strong, clear peak between 0.5 and 5 eV, but rises to 36 μm² per μm³ by 5 eV. The sphere's plasmon needs ε₁ near −3.5 and a small ε₂.", "From 0.45 eV to 0.68 eV, ε₁ is negative for one polarisation and positive for another, and that is the widest of several such stretches. But to count as hyperbolic it has to be larger in size than ε₂ in both, and no such range is 0.05 eV wide. Within that stretch it comes nearest at 0.56 eV, where ε is −130 + 67i across c and 17 + 124i along c."]}, "run_times": {"this_property": ["r²SCAN single point with independent-particle optics (10 atoms, 392 k-points, 163 bands, k·p interpolation between the k-points): 2.0 min on 4 vCPUs (AMD EPYC)."]}}